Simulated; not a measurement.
{"formula": "CeYS3", "space_group": "Pnma", "property": "Bader charges", "method": {"name": "r²SCAN, with Bader's analysis of the density", "program": "our DFT code", "known_error": "In our tests on over 100 crystals, our DFT code's and VASP's mean charges of an element differed by 0.01 e in the median, and by about 0.3 e at most, in perchlorates, where our DFT code's match a calculation with all the electrons."}, "notes": ["Sites are numbered by element in the order of the structure's list, and are given only where an element's atoms differ by 0.05 e or more.", "A Bader charge is not an oxidation state: in a salt it's usually smaller, and in an alloy it also counts how the atoms share the space.", "Our own script averages the atoms' charges, and gives any maximum of the density on a bond between two like atoms of a non-metal or metalloid to those atoms.", "The remaining notes are on the crystal's structure and ground state.", "r²SCAN leaves the 4f electron of trivalent Ce at the Fermi level, which can make an insulator a metal. A partly filled 4f shell has several states in r²SCAN, and a calculation can end in one that is up to 0.1 eV per atom above the lowest.", "Beside the open 4f shell of trivalent Ce, Eu or Yb, the gap in r²SCAN usually opens at the 4f levels, and was 4 to 8 times too narrow in our tests on five oxides.", "r²SCAN can choose the wrong magnetic order, or give one to a crystal that really has none."], "caution": "The crystal's structure or ground state is in some doubt; see the notes after the results.", "structure": {"cell": {"a": 7.431, "b": 4.015, "c": 15.41}, "sites": [["Ce", "4c", 0.1431, 0.25, 0.2008], ["Y", "4c", 0.2693, 0.25, 0.9563], ["S", "4c", 0.0123, 0.25, 0.3954], ["S", "4c", 0.1501, 0.25, 0.7839], ["S", "4c", 0.3731, 0.25, 0.5619]], "relaxed_in": "r²SCAN", "starting_structure": "a calculated one from the Alexandria database"}, "values": {"mean_charges_e": {"Ce": 1.88, "Y": 2.03, "S": -1.31}, "charges_of_unlike_sites_e": {"S1": -1.33, "S2": -1.27, "S3": -1.31}, "mean_basin_volumes_Å3": {"Ce": 19.5, "Y": 14.5, "S": 27.0}}, "ground_state": {"method": "r²SCAN", "program": "our DFT code", "energy_above_hull_meV_per_atom": 5, "magnetic_order": "ferromagnetic", "kind_of_order_is_decided_in_this_method": false}, "notes_on_the_results": {"notes": ["The remaining notes are on the crystal's structure and ground state.", "The magnetic order is undecided, since the lowest states are too close to rank with confidence.", "A distortion to a lower symmetry shifts atoms by up to 0.02 Å, which is averaged out in the structure that is given."]}, "run_times": {"this_property": ["Our DFT code, r²SCAN single point with Bader charges (80 atoms, 70 k-points, spin-polarised): 47 min on 32 vCPUs (Intel Xeon)."]}}